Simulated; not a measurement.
{"film": "amorphous La₂Hf₂O₇", "guest": "Tl", "charge": "+1", "method": "Plane-wave PAW DFT in our DFT code, at Γ, in fixed periodic cells with one added atom of the guest. Many starts were proposed by a learned potential, and r²SCAN found every structure here, with a cutoff of 330 eV, coarse grids and a held total spin. Energies are single points at those structures, with a free spin and the program's search for lower electronic states, in r²SCAN, r²SCAN+rVV10 and PBEsol at 570 eV, and in HSE06 and DD-PBE0 at 510 eV. (The cutoffs are smooth, and the program's warnings quote their upper ends, 10% higher.) Another method may prefer another site, spin or path than r²SCAN's. DD-PBE0 is PBE0 with 1/ε∞ of exact exchange, here 0.24. A full shell with a wide gap was tested for a magnetic state only in r²SCAN. There is no spin–orbit coupling, and no thermal or zero-point term. A cell's highest filled and lowest empty Kohn–Sham levels are given where they lie at the guest, shifted for its images, which can put them outside the gap.", "cells": "The film is modelled by 6 periodic cells, with no surface, which were chosen from 8 for a low energy and a wide gap. First the learned potential PET-MAD-S 1.6 quenched them from the melt at a median rate of about 80 K/ps, with springs to keep hot anions from pairing. r²SCAN, in an earlier build of our DFT code, then aged each by keeping whichever of over 100 local disturbances lowered it, and r²SCAN+rVV10 relaxed it to zero stress. This record uses 2 of them.", "check_against_measurements": "This film and charge haven't been checked. In the method's main check, which it missed, singly charged ions' barriers in SiO₂ and As₂Se₃ were about a quarter too low. Six looser comparisons were from 56% too low to 31% too high, and four disputed or doubtful measurements were missed by factors of 2 to 9.", "known_errors": "Cells' barriers scatter by a median 21% of their mean. A missed chain leaves a barrier too high, and a missed site too low. Searched twice as hard from another seed, 11 barriers under 2.8 eV moved by a mean of 7% (37% at worst). Higher ones are usually too high: 11 moved by a mean of 12% (39% at worst), mostly downwards. The RPA, at r²SCAN's structures, differed from 113 full shells' barriers by a mean of 4%, and VASP's r²SCAN from 14 barriers by 1%. In cells four times as large, 9 barriers at charge +1 moved by a mean of 1.4%, and 3 other saddles weren't found again. Real films have rarer and deeper traps, and other defects, than a few small cells do.", "film_alone": {"atoms_in_a_cell": {"Hf": 20, "La": 20, "O": 70}, "density_g_per_cm3": 7.73, "r²SCAN_permittivity_at_Γ_as_a_median_of_three_cells": {"static": 21.91, "optical": 4.13}, "gap_at_Γ_eV": {"r²SCAN": 4.1, "r²SCAN+rVV10": 4.03, "PBEsol": 3.6, "HSE06": 5.19, "DD-PBE0": 5.84}}, "definitions": "A cell's barrier is the highest top on the lowest chain of hops found that takes the guest from its lowest site to a site at least 10 Å away, and counts from the lowest site. The search, in r²SCAN, pulled the guest from the low sites in many directions, ran elastic bands between some of them, converged the saddles that mattered, and relaxed to both sides of each. The other methods were run only at the first site and r²SCAN's one or two highest tops, so they can miss their own highest. It's that atom's own barrier, with no field and no other defect. The charge is the whole cell's, and the barrier has no correction for its images. The film's strain energy is that of its atoms as they stand, with the guest taken away, over the untouched film. Its lasting change compares the last site with the first, each emptied and relaxed. Two of the film's atoms count as bonded up to 0.33 Å over their covalent radii's sum, unless both are Si, Ge, B or P and they share two or more N, O or C neighbours. A bond is listed as broken or made only if their distance also changes by over 0.5 Å, and a metal's contacts with metals, Si or Ge aren't listed.", "this_charge's_mean_energy_over_the_stablest_at_mid-gap_eV": {"r²SCAN": 0.0, "HSE06": 0.0}, "mean_barrier_eV": {"r²SCAN": 2.73, "r²SCAN+rVV10": 2.73, "PBEsol": 2.37, "HSE06": 2.74, "DD-PBE0": 2.76}, "methods_spread_percent_of_r²SCAN's": 14, "methods_agree_on_the_cells'_order": true, "rates": {"about": "log₁₀ of the rate a second of such a move, from each method's mean barrier, with an assumed prefactor of 10¹³ a second, no field, and the film and the charge unchanged. An error of 0.2 eV is 1.5 powers of ten at 400 °C.", "100 °C": {"r²SCAN": -23.9, "r²SCAN+rVV10": -23.9, "PBEsol": -19.0, "HSE06": -24.0, "DD-PBE0": -24.3, "r²SCAN's_slowest_and_fastest_cells": [-26.0, -21.6]}, "400 °C": {"r²SCAN": -7.4, "r²SCAN+rVV10": -7.4, "PBEsol": -4.7, "HSE06": -7.5, "DD-PBE0": -7.7, "r²SCAN's_slowest_and_fastest_cells": [-8.6, -6.2]}}, "by_cell": {"cell 1": {"search": "4 paths that a learned potential proposed, 132 pulls and 7 bands met 69 sites and 16 converged saddles, in 7,131 force calls, of which the last 3,626 gained little or nothing.", "barrier_eV": {"r²SCAN": 2.56, "r²SCAN+rVV10": 2.57, "PBEsol": 2.16, "HSE06": 2.57, "DD-PBE0": 2.59}, "r²SCAN": {"lowest_site": {"film's_bonds_changed": {"broken": {"Hf–O": 1, "La–O": 8}, "made": {"Hf–O": 1, "La–O": 6}}, "neighbours_Å": "O 2.42, O 2.61, O 2.68, La 3.19", "guest's_Bader_charge_e": 0.64, "cell's_moment_μB": 0, "highest_filled_level": {"over_the_film's_valence_edge_eV": 0.15, "share_on_the_guest": 0.29}, "film's_strain_energy_eV": 1.12, "atoms_within_3.6_Å_of_the_guest_xyz": "O 0.42 2.20 -0.93; O -2.06 0.38 -1.56; O -1.86 1.62 1.04; O 1.15 0.92 2.31; O 2.75 0.44 -0.23; O -2.17 -1.53 0.90; Hf -3.10 0.07 0.05; La 0.56 -2.96 -1.06; Hf 2.77 -0.08 1.75; La 0.55 3.06 1.43; Hf 2.39 2.08 -1.42"}, "highest_top": {"distance_from_the_lowest_site_Å": 4.9, "film's_bonds_changed_since_then": {"broken": {"Hf–O": 1, "La–O": 8}, "made": {"Hf–O": 1, "La–O": 11}}, "neighbours_Å": "O 2.22, O 2.45, O 2.65, La 3.00, La 3.02, La 3.19", "guest's_Bader_charge_e": 0.62, "cell's_moment_μB": 0, "highest_filled_level": {"over_the_film's_valence_edge_eV": 0.89, "share_on_the_guest": 0.25}, "film's_strain_energy_eV": 2.62, "atoms_within_3.6_Å_of_the_guest_xyz": "O -1.12 1.83 -0.59; O 1.48 0.39 1.91; O 0.51 -0.68 -2.51; O -2.49 -0.13 1.22; O -0.73 -2.44 1.24; La 2.22 -1.66 -1.16; La -0.19 -0.81 2.90; La -1.65 0.22 -2.72; Hf -2.88 1.78 0.39"}, "hops": [{"top_eV": 1.37, "neighbours_at_the_top_Å": "O 2.41, O 2.57, La 3.18, La 3.32", "next_site_eV": 1.16, "neighbours_there_Å": "O 2.34, O 2.53, La 3.10, La 3.28", "guest_moves_Å": 3.2, "film's_largest_move_Å": 1.5, "lesser_sites_passed": 2}, {"top_eV": 1.82, "neighbours_at_the_top_Å": "O 2.28, O 2.31, La 2.99", "next_site_eV": 0.56, "neighbours_there_Å": "O 2.38, O 2.50, O 2.63, La 3.28, La 3.30", "guest_moves_Å": 3.6, "film's_largest_move_Å": 1.4}, {"top_eV": 2.56, "neighbours_at_the_top_Å": "O 2.22, O 2.45, O 2.65, La 3.00, La 3.02, La 3.19", "next_site_eV": 0.37, "neighbours_there_Å": "O 2.34, O 2.45, La 3.18", "guest_moves_Å": 4.7, "film's_largest_move_Å": 1.4}, {"top_eV": 1.82, "neighbours_at_the_top_Å": "O 2.25, O 2.52, O 2.54, La 3.05, La 3.15, Hf 3.20", "next_site_eV": 1.38, "neighbours_there_Å": "O 2.25, O 2.32, O 2.66, Hf 3.04, La 3.10, La 3.98", "guest_moves_Å": 3.6, "film's_largest_move_Å": 3.1, "lesser_sites_passed": 4}], "film's_bonds_changed_at_the_end": {"broken": {"Hf–O": 2, "La–O": 3}, "made": {"Hf–O": 2, "La–O": 8}}, "lasting_change_in_the_film_eV": 0.57}}, "cell 2": {"search": "4 paths that a learned potential proposed, 449 pulls and 21 bands met 114 sites and 32 converged saddles, in 17,528 force calls, of which the last 3,940 gained little or nothing.", "barrier_eV": {"r²SCAN": 2.89, "r²SCAN+rVV10": 2.89, "PBEsol": 2.59, "HSE06": 2.91, "DD-PBE0": 2.93}, "r²SCAN": {"lowest_site": {"film's_bonds_changed": {"broken": {"Hf–O": 2, "La–O": 12}, "made": {"Hf–O": 1, "La–O": 12}}, "neighbours_Å": "O 2.48, O 2.60, La 3.34, La 3.53", "guest's_Bader_charge_e": 0.66, "cell's_moment_μB": 0, "film's_strain_energy_eV": 1.51, "atoms_within_3.6_Å_of_the_guest_xyz": "O 0.02 2.48 -0.09; O -1.74 1.08 1.60; O 1.07 0.91 2.32; O 2.56 1.22 -0.29; O -2.03 1.43 -1.62; O 2.54 -1.41 0.92; Hf 1.70 2.48 1.12; Hf -2.05 2.47 0.23; O 0.63 -2.20 2.29; O 0.29 -3.26 -0.50; La -1.66 -2.75 0.92; O -3.19 -1.24 0.18; O 0.64 0.24 -3.46; La 1.16 -2.12 -2.57"}, "highest_top": {"distance_from_the_lowest_site_Å": 2.7, "film's_bonds_changed_since_then": {"broken": {"Hf–O": 1, "La–O": 14}, "made": {"Hf–O": 2, "La–O": 14}}, "neighbours_Å": "O 2.22, O 2.30, O 2.65, Hf 2.97, La 3.02", "guest's_Bader_charge_e": 0.57, "cell's_moment_μB": 0, "highest_filled_level": {"over_the_film's_valence_edge_eV": 0.1, "share_on_the_guest": 0.24}, "film's_strain_energy_eV": 3.14, "atoms_within_3.6_Å_of_the_guest_xyz": "O 0.29 -0.94 -1.99; O 1.08 -1.43 1.44; O -2.44 -0.91 -0.50; O 1.56 1.79 -1.65; Hf -0.25 2.63 -1.36; O -1.90 1.36 -1.90; La 0.23 1.11 2.80; O -2.20 0.41 2.13; La 2.68 -0.97 -1.32; Hf -1.83 -0.65 -2.50; O -1.34 2.90 0.36; La -1.94 -2.15 1.52; La -3.26 1.14 0.20; O -0.70 -3.40 0.17"}, "hops": [{"top_eV": 2.89, "neighbours_at_the_top_Å": "O 2.22, O 2.30, O 2.65, Hf 2.97, La 3.02", "next_site_eV": 1.81, "neighbours_there_Å": "O 2.28, O 2.36, O 2.37, La 3.20", "guest_moves_Å": 3.3, "film's_largest_move_Å": 2.5, "lesser_sites_passed": 8}, {"top_eV": 2.89, "neighbours_at_the_top_Å": "O 2.27, O 2.29, O 2.38, La 2.97, La 3.17", "next_site_eV": 0.41, "neighbours_there_Å": "O 2.37, La 3.41", "guest_moves_Å": 2.6, "film's_largest_move_Å": 2.3, "lesser_sites_passed": 1}, {"top_eV": 2.84, "neighbours_at_the_top_Å": "O 2.24, O 2.29, O 2.59, La 3.04", "next_site_eV": 2.18, "neighbours_there_Å": "O 2.40, O 2.41, O 2.52, O 2.55, Hf 2.88, La 3.14, La 3.41", "guest_moves_Å": 5.0, "film's_largest_move_Å": 2.3}, {"top_eV": 2.75, "neighbours_at_the_top_Å": "O 2.34, O 2.62, O 2.63, O 2.66, O 2.69, Hf 2.95, La 3.23", "next_site_eV": 1.99, "neighbours_there_Å": "O 2.44, O 2.54, O 2.60, La 3.67", "guest_moves_Å": 2.2, "film's_largest_move_Å": 2.7, "lesser_sites_passed": 4}], "film's_bonds_changed_at_the_end": {"broken": {"Hf–O": 6, "La–O": 30}, "made": {"Hf–O": 8, "La–O": 32}}, "lasting_change_in_the_film_eV": 2.89}}}, "doubts": ["Some of these results are doubtful; see the notes after them."], "notes_on_the_results": {"doubts": ["In cell 1 the guest leaves the film damaged, so a lower way probably exists, which may be a collective one.", "In cell 2 the guest leaves the film damaged, so a lower way probably exists, which may be a collective one."]}, "run_times": ["further relaxations at one charge, in r²SCAN at the searches' cutoff, in our DFT code, 2 runs (111 atoms): 92 to 94 s each on one H100.", "a stretch of the search for hops, in r²SCAN at the searches' cutoff, in our DFT code, 5 runs (111 atoms): 454 to 969 s each on one H100.", "searches for saddles and their ends with a learned potential, and not DFT, 4 runs (111 atoms): 233 to 390 s each on one shared H100.", "saddles from proposed paths, in r²SCAN at the searches' cutoff, in our DFT code, 2 runs (111 atoms): 104 to 121 s each on one H100.", "single points in r²SCAN, with the search for lower states, in our DFT code, 8 runs (110 to 111 atoms): 293 to 894 s each on 8 vCPUs (AMD EPYC 9755).", "single points in r²SCAN, then r²SCAN+rVV10, then PBEsol, with the search for lower states, in our DFT code, 5 runs (111 atoms): 277 to 373 s each on 8 vCPUs (AMD EPYC 9755).", "single points in HSE06, then DD-PBE0, with the search for lower states, in our DFT code, 5 runs (111 atoms): 19 to 33 s each on one H100.", "relaxations of the film with the guest taken out, in r²SCAN at the searches' cutoff, in our DFT code, 2 runs (110 atoms): 1,027 to 1,594 s each on 4 vCPUs (AMD EPYC 9755).", "bands that could complete a lower chain, in r²SCAN at the searches' cutoff, in our DFT code (111 atoms): 25 s on one H100."]}